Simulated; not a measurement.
{"material": "amorphous Ge₂₆Te₄₀Se₃₄", "family": "selector and phase-change alloys", "design": {"base": "Te", "second": "Ge", "second_percent": 26, "third": "Se", "third_percent": 34, "fourth": null, "fourth_percent": 0}, "nominal_atomic_percent": {"Ge": 26.0, "Se": 34.0, "Te": 40.0}, "method": "One cell of this glass, which learned potentials quenched from the melt and DFT then relaxed. One cell's values scatter about the glass's. The melts were cooled under a load, which was chosen to bring six trial glasses near their measured densities. So fast a quench leaves more disorder than a real glass has, and the composition may really crystallise or unmix. VASP then calculated the cells in r²SCAN+rVV10 at one k-point, without spin. A cell counts as relaxed if no force is over 0.15 eV/Å. A learned potential proposes how the ions follow a strain or a field, and directions in which it slides are pinned. That can leave one cell's modulus a fifth too high. The moduli are Voigt's averages, an upper bound. Neighbours are counted within 0.4 Å of the sum of their covalent radii but not across four-membered rings, and their means are over the atoms. The mean bond length averages each kind of bond's median. The formation energy is from the elements' crystals and molecules, whose runs had their own cutoff and k-meshes, with no correction. The electrons' responses are plain r²SCAN's. The spectrum is of independent electrons on a finer mesh, with the empty bands raised by HSE06's shift. Tauc's line is fitted where α is 100,000 to 400,000 per cm. The index is at 1550 nm, from that spectrum alone. The index leaves out the defects' absorption, below the Tauc gap or under 0.25 eV in r²SCAN. A nearly gapless cell's index can be a fifth from the others'.", "check_against_measurements": {"summary": "Against measurements on chalcogenide films and glasses, this method's mean error, and its root-mean-square error in a change, were: density 3% low and 4% (32 cases, and 1 with no value); Young's modulus 14% low and 20% (32 cases); index 7% high and 11% (18 cases); dielectric constant κ 4% high and 24% (8 cases, and 2 with no value); Tauc gap 22% low and 29% (27 cases). Over amorphous materials of all sorts, they were 1% high and 2% for 50 bond lengths, and 1% high and 13% for 53 coordination numbers. Between like materials the Tauc gap did no better than predicting no change. There were too few cases to judge dielectric constant κ. No formation energy or thermal conductivity was compared.", "properties": {"density": {"bar": "met", "least_change_taken_as_resolved": "10%"}, "Young's modulus": {"bar": "missed, with an error in a change of 20%, against a bar of 13% and 44% for predicting no change", "least_change_taken_as_resolved": "22%"}, "refractive index": {"bar": "missed, with an error in a change of 11%, against a bar of 3.5% and 22% for predicting no change", "least_change_taken_as_resolved": "13%"}, "mean bond length": {"bar": "missed, with an error in a change of 2.7% among films, against a bar of 2% and 22% for predicting no change", "least_change_taken_as_resolved": "4%"}, "mean coordination number": {"bar": "missed, with an error in a change of 13% (15% among films), against a bar of 10% and 69% for predicting no change", "least_change_taken_as_resolved": "17%"}}, "failed": {"Tauc gap, between like materials": "an error in a change of 29%, against a bar of 9% and 24% for predicting no change"}}, "atoms_in_the_cell": {"Ge": 26, "Se": 34, "Te": 40}, "density_g_per_cm3": 4.795, "youngs_modulus_gpa": 18.149, "mean_coordination": 2.56, "mean_bond_length_angstrom": 2.524, "formation_energy_ev_per_atom": -0.078, "static_dielectric_constant": 14.149, "refractive_index": 3.118, "tauc_gap_ev": 1.01, "bulk_modulus_gpa": 14.194, "shear_modulus_gpa": 7.051, "electronic_dielectric_constant": 9.03, "hse06_gap_between_levels_at_gamma_ev": 1.157, "failures": [], "structure_from_the_learned_potential": {"cubic_cell_side_angstrom": 15.004, "positions_angstrom": {"Ge": [[6.896, 13.911, 11.685], [7.449, 9.847, 3.403], [14.463, 10.029, 12.477], [5.87, 4.553, 9.837], [9.06, 13.369, 10.528], [8.556, 1.984, 5.055], [0.022, 7.198, 3.723], [9.054, 8.694, 6.909], [10.76, 1.204, 8.342], [10.583, 6.28, 0.659], [4.373, 12.418, 4.684], [4.124, 5.627, 12.898], [14.534, 1.283, 9.125], [1.106, 8.871, 0.606], [9.551, 13.846, 13.821], [11.67, 4.769, 13.976], [11.895, 1.278, 0.36], [8.304, 8.236, 0.083], [0.662, 12.578, 14.545], [10.311, 11.417, 4.962], [12.226, 3.603, 10.436], [6.374, 4.111, 4.391], [12.672, 8.943, 6.337], [0.568, 9.781, 8.846], [13.197, 4.241, 2.001], [7.992, 10.713, 12.448]], "Se": [[11.779, 5.547, 11.748], [6.496, 2.592, 6.214], [10.598, 8.662, 0.551], [8.233, 5.92, 0.588], [8.98, 11.055, 6.882], [13.787, 0.577, 14.101], [3.973, 3.67, 8.658], [11.528, 13.335, 5.424], [8.492, 14.848, 4.053], [9.121, 11.0, 10.364], [12.724, 14.882, 8.493], [12.576, 1.997, 2.522], [11.537, 5.744, 2.765], [10.452, 2.724, 14.158], [7.865, 8.383, 12.755], [10.535, 14.403, 0.887], [13.582, 11.561, 14.045], [10.191, 2.401, 10.302], [0.314, 8.058, 13.533], [9.212, 11.547, 14.308], [8.946, 11.631, 3.019], [7.494, 0.052, 13.673], [8.398, 3.619, 3.29], [14.232, 8.748, 2.116], [2.181, 11.019, 0.507], [13.785, 6.934, 5.732], [6.555, 9.344, 1.267], [5.289, 6.515, 11.026], [11.596, 9.531, 4.313], [13.872, 4.604, 14.769], [11.098, 7.93, 7.833], [4.269, 7.704, 13.989], [14.051, 2.304, 11.261], [10.882, 14.097, 11.882]], "Te": [[5.44, 0.353, 10.1], [13.915, 11.048, 7.257], [6.905, 2.895, 11.62], [1.91, 2.788, 0.343], [15.001, 14.524, 1.141], [1.283, 11.143, 10.974], [1.76, 4.777, 12.175], [5.599, 3.684, 13.943], [7.795, 5.348, 8.275], [2.951, 1.733, 2.686], [3.294, 1.005, 13.734], [7.295, 8.052, 8.675], [10.704, 2.801, 6.281], [2.998, 9.481, 7.89], [8.957, 14.358, 8.118], [5.611, 11.749, 12.278], [4.392, 4.123, 2.69], [2.328, 0.925, 6.722], [4.888, 12.907, 8.671], [5.118, 13.043, 2.244], [5.494, 10.078, 5.143], [1.868, 11.872, 5.318], [6.256, 0.428, 2.826], [13.116, 13.307, 3.287], [1.705, 13.965, 12.541], [2.358, 8.085, 4.392], [5.501, 14.144, 6.282], [3.153, 6.784, 8.351], [8.631, 7.642, 4.429], [1.487, 14.537, 8.928], [0.44, 14.199, 4.777], [3.022, 2.667, 10.97], [12.566, 9.234, 10.918], [2.996, 5.727, 5.705], [14.444, 7.605, 9.725], [0.385, 4.639, 3.282], [3.209, 7.496, 1.328], [0.188, 3.076, 7.378], [12.814, 4.58, 8.14], [5.955, 6.647, 4.957]]}}, "structure_relaxed_by_dft": {"cubic_cell_side_angstrom": 14.965, "positions_angstrom": {"Ge": [[6.916, 13.94, 11.667], [7.409, 9.801, 3.345], [14.462, 9.952, 12.52], [5.986, 4.66, 9.912], [9.028, 13.371, 10.432], [8.539, 1.902, 4.953], [14.901, 7.148, 3.725], [8.945, 8.696, 6.828], [10.664, 1.237, 8.251], [10.536, 6.235, 0.652], [4.334, 12.409, 4.681], [4.044, 5.637, 12.925], [14.427, 1.337, 9.116], [1.102, 8.846, 0.685], [9.647, 13.815, 13.7], [11.599, 4.734, 13.951], [11.946, 1.245, 0.337], [8.278, 8.229, 0.012], [0.754, 12.526, 14.591], [10.221, 11.424, 4.939], [12.075, 3.629, 10.416], [6.397, 4.068, 4.271], [12.572, 8.881, 6.363], [0.583, 9.71, 8.844], [13.173, 4.211, 1.989], [8.004, 10.708, 12.359]], "Se": [[11.583, 5.56, 11.742], [6.493, 2.574, 6.089], [10.586, 8.61, 0.478], [8.175, 5.908, 0.53], [8.794, 11.046, 6.789], [13.871, 0.562, 14.08], [4.168, 3.651, 8.673], [11.423, 13.335, 5.466], [8.375, 14.735, 3.92], [9.06, 10.999, 10.248], [12.622, 14.895, 8.467], [12.543, 1.977, 2.524], [11.545, 5.764, 2.744], [10.439, 2.65, 14.11], [7.86, 8.366, 12.647], [10.658, 14.276, 0.825], [13.63, 11.5, 14.11], [10.013, 2.458, 10.184], [0.392, 7.988, 13.56], [9.347, 11.5, 14.145], [8.939, 11.55, 2.932], [7.607, 0.099, 13.643], [8.39, 3.519, 3.148], [14.162, 8.785, 2.158], [2.228, 10.966, 0.651], [13.602, 6.846, 5.695], [6.545, 9.364, 1.182], [5.088, 6.575, 10.997], [11.516, 9.523, 4.336], [13.815, 4.549, 14.696], [10.941, 7.932, 7.864], [4.293, 7.676, 14.061], [13.876, 2.331, 11.265], [10.915, 14.101, 11.713]], "Te": [[5.464, 0.394, 10.057], [13.862, 10.97, 7.256], [7.006, 3.047, 11.711], [1.931, 2.755, 0.223], [0.062, 14.483, 1.207], [1.365, 10.995, 11.003], [1.705, 4.748, 12.143], [5.509, 3.686, 13.965], [8.134, 5.494, 8.678], [2.891, 1.763, 2.644], [3.377, 0.922, 13.692], [7.122, 8.072, 8.509], [10.651, 2.817, 6.191], [3.013, 9.408, 7.877], [8.874, 14.336, 8.003], [5.631, 11.79, 12.355], [4.371, 4.121, 2.628], [2.393, 0.907, 6.853], [5.005, 12.828, 8.761], [5.023, 13.042, 2.225], [5.339, 9.985, 4.962], [1.83, 11.864, 5.392], [6.182, 0.483, 2.679], [13.032, 13.384, 3.358], [1.765, 13.875, 12.541], [2.242, 8.066, 4.456], [5.654, 13.958, 6.301], [3.128, 6.716, 8.345], [8.634, 7.576, 4.348], [1.397, 14.529, 9.015], [0.419, 14.204, 4.856], [3.095, 2.701, 10.909], [12.559, 9.244, 10.919], [2.98, 5.704, 5.638], [14.379, 7.555, 9.728], [0.379, 4.583, 3.314], [3.192, 7.468, 1.43], [0.23, 3.059, 7.344], [12.742, 4.51, 8.101], [6.031, 6.573, 4.948]]}}, "run_times": ["melt and quench on a learned NEP in LAMMPS, and an anneal on PET-MAD-S 1.6, 6 runs (100 atoms): 653 to 750 s each on 4 vCPUs (Intel Xeon).", "r²SCAN+rVV10 relaxation in VASP, 6 runs (100 atoms): 581 to 1,576 s each on 16 vCPUs (AMD EPYC, Intel Xeon).", "r²SCAN response to a field in VASP, 2 runs (100 atoms): 2,668 to 3,397 s each on 16 vCPUs (AMD EPYC).", "r²SCAN+rVV10 force constants in VASP, 2 runs (100 atoms): 754 to 819 s each on 16 vCPUs (AMD EPYC).", "r²SCAN+rVV10 elastic constants in VASP, 6 runs (100 atoms): 766 to 2,098 s each on 16 vCPUs (AMD EPYC, Intel Xeon).", "HSE06 levels in VASP, 4 runs (100 atoms): 221 to 1,354 s each on 16 vCPUs (AMD EPYC).", "r²SCAN optical spectrum in VASP, 4 runs (100 atoms): 462 to 863 s each on 16 vCPUs (AMD EPYC, Intel Xeon).", "r²SCAN response to a field in VASP, with no result, 2 runs: 526 to 8,343 s each on 16 vCPUs (AMD EPYC)."]}